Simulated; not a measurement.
{"formula": "Tl3HBr4", "space_group": "Pmn2_1", "property": "orbital make-up of the electronic states", "method": {"name": "r²SCAN+rVV10, with Löwdin's projections of the states", "program": "our DFT code", "known_error": "In our tests on 61 crystals, our DFT code and VASP agreed within 0.05 eV on a centre and 1 point on a share nine times in ten, but another choice of orbitals often changes a share by 10 to 60% of itself, and typically moves a centre by 0.1 eV, or by 0.3 for an early metal's d and 0.7 for a metal's p."}, "notes": ["Our DFT code projects the states on free atoms' orbitals, made orthogonal by Löwdin's method, and our own script averages over energy, so counts and shares are approximate.", "A shell's centre is the mean energy of the middle 80% of its filled states, over all its element's atoms, and its marks are the means around their 10% and 90% points. Its count includes its share of the bonds, so a formally empty shell has one too.", "Energies are from the valence-band top, and states are counted down to −12 eV, or −17 for Tl 6s, Tl 6p and Br 4p. A shell may have gaps between its marks, so its centre is a mean and needn't be a level. Weight in a distant band can pull a mark far out, and the centre too.", "The shares of the highest filled and the lowest empty state are means over any states that are degenerate with them. Those within 0.3 eV can differ, since a flatter band nearby can outweigh that state.", "The rest of the states lies in shells that aren't named, such as most elements' outer s, or in no orbital, as between the atoms.", "These states are calculated without spin–orbit coupling, which would split Br 4p and Tl 6p.", "The remaining notes are on the crystal's structure and ground state.", "Without spin–orbit coupling, the gap in r²SCAN+rVV10 of a halide of Tl or Pb is typically about 10% too narrow.", "With spin–orbit coupling a gap in r²SCAN+rVV10 is usually too narrow, so it needn't be nearer the real one than the gap without."], "caution": "The crystal's structure or ground state is in some doubt; see the notes after the results.", "values": {"filled_shells": {"Tl 6s": {"electrons_per_atom": 1.9, "centre_eV": -3.81, "lower_mark_eV": -5.4, "upper_mark_eV": -0.7}, "Tl 6p": {"electrons_per_atom": 0.9, "centre_eV": null, "lower_mark_eV": null, "upper_mark_eV": -1.1}, "H 1s": {"electrons_per_atom": 0.6, "centre_eV": -5.78, "lower_mark_eV": -6.1, "upper_mark_eV": -4.5}, "Br 4p": {"electrons_per_atom": 5.3, "centre_eV": -1.87, "lower_mark_eV": -4.5, "upper_mark_eV": -0.8}}, "shares_within_0.3_eV_of_the_valence_band_top_percent": {"Br 4p": 65, "Tl 6s": 30, "Tl 6p": 4, "the rest": 1}, "shares_within_0.3_eV_of_the_conduction_band_bottom_percent": {"Tl 6p": 73, "H 1s": 6, "Br 4p": 5, "Tl 6s": 3, "the rest": 14}, "shares_of_the_highest_filled_state_percent": {"Br 4p": 62, "Tl 6s": 32, "Tl 6p": 6}, "shares_of_the_lowest_empty_state_percent": {"Tl 6p": 73, "H 1s": 6, "Tl 6s": 3, "Br 4p": 2, "the rest": 15}}, "structure": {"cell": {"a": 9.857, "b": 6.528, "c": 7.583}, "sites": [["Tl", "2a", 0, 0.0404, 0], ["Tl", "4b", 0.2515, 0.3689, 0.4811], ["H", "2a", 0, 0.8599, 0.5318], ["Br", "2a", 0, 0.3845, 0.7459], ["Br", "2a", 0, 0.4195, 0.2343], ["Br", "4b", 0.1722, 0.8606, 0.5357]], "relaxed_in": "r²SCAN+rVV10", "starting_structure": "a calculated one from the Alexandria database"}, "ground_state": {"method": "r²SCAN+rVV10", "program": "our DFT code", "energy_above_hull_meV_per_atom": 50, "magnetic_order": "none"}, "notes_on_the_results": {"notes": ["Part of Tl 6p lies far down, among the s bands, which pull its lower mark down to −14.2 eV, and can pull its centre too, which comes out at −4.05 eV, so neither is given as a value.", "The remaining notes are on the crystal's structure and ground state.", "The crystal's relaxation moved far from the starting structure."]}, "run_times": {"this_property": ["Our DFT code, r²SCAN+rVV10 single point with density of states (16 atoms, 48 k-points, 432-point k-mesh for the density of states): 1.8 min on 16 vCPUs (Intel Xeon)."]}}